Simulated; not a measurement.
{"formula": "CdCr2O4", "space_group": "Fd-3m", "property": "relaxed structure and ground state", "method": {"name": "r²SCAN", "program": "dft", "in_general": "The crystal is relaxed with density functional theory in a plane-wave PAW code, using r²SCAN, a meta-GGA functional, with spin. DFT starts from a learned potential's guess (PET-MAD or PET-OMat) where that lies near the starting structure, and from the starting structure too where the guess goes far. A few collinear magnetic orders are tried wherever a moment survives, and the relaxation keeps the starting symmetry unless such an order lowers it. All this is at 0 K, for perfectly ordered crystals, without zero-point energy, spin–orbit coupling, a Hubbard U or long-range dispersion forces."}, "caution": "Some of these results are doubtful; see the notes after them.", "values": {"volume_Å3_per_atom": 11.4, "density_g_per_cm3": 5.84, "formation_energy_eV_per_atom": -2.131, "cohesive_energy_eV_per_atom": 4.9, "band_gap_eV": 2.26, "least_direct_gap_eV": 2.35, "magnetic_order": "antiferromagnetic", "net_spin_moment_μB_per_formula_unit": 0.0, "largest_atomic_spin_moment_μB": 2.45}, "structure": {"origin_choice": 2, "cell": {"a": 8.61}, "sites": [["Cd", "8a", 0.125, 0.125, 0.125], ["Cr", "16d", 0.5, 0.5, 0.5], ["O", "32e", 0.2685, 0.2685, 0.2685]], "relaxed_in": "r²SCAN", "starting_structure": "a measured one from the Crystallography Open Database", "before_relaxation": {"space_group": "Fd-3m", "origin_choice": 2, "cell": {"a": 8.596}, "sites": [["Cd", "8a", 0.125, 0.125, 0.125], ["Cr", "16d", 0.5, 0.5, 0.5], ["O", "32e", 0.2646, 0.2646, 0.2646]]}}, "measured": ["Measured at an unlisted temperature: a = 8.596 Å (Raccah et al., Journal of Applied Physics, 1966; COD 9012052). The relaxed volume is 0.5% larger. In the measured cell, the relaxed fractional coordinates put every atom within 0.06 Å of its measured place."], "notes_on_the_results": {"notes": ["Relaxed CdCr₂O₄: space group Fd-3m, 14 atoms in the primitive cell, 11.40 Å³ per atom, 5.84 g/cm³", "Neighbours: Cd has 4 O at 2.14 Å [CdO₄ tetrahedron]. Cr has 6 O at 2.01 Å [CrO₆ octahedron, angles 81 to 99°]. O has 3 Cr at 2.01 Å and 1 Cd at 2.14 Å. The shortest Cr–Cr distance is 3.04 Å, Cd–Cr 3.57 Å and Cd–Cd 3.73 Å.", "Formation energy: −2.131 eV per atom, from hcp Cd (space group P6_3/mmc), antiferromagnetic bcc Cr (space group Im-3m) and O₂ molecules.", "Magnetism: antiferromagnetic, with no net moment. Spins are opposed in 1/3 of the Cr–Cr pairs at 3.04 Å. The spins form (100) layers 2.2 Å apart, two up and two down. The moments within atomic spheres, whose radii are about 0.4 of each atom's shortest bond and so grow with it, are Cr ±2.45 μB.", "This is the lowest state found from six collinear starts. On the structure relaxed from parallel spins, rougher runs with fewer k-points give the states these energies in meV per Cr, by the share of Cr–Cr pairs that are opposed: 2/3 at 3.05 Å and 1/3 at 5.28 Å, −0.8; this order (1/3 at 3.05 Å and 2/3 at 5.28 Å), −0.7; parallel, 0; half at 3.05 Å and half at 5.28 Å, +1.3. With each relaxed and with the full k-points, this state lies 1.6 meV per Cr below parallel spins. The order that is lowest in the list has no final run to set against this one, so the pattern of the opposed spins is in doubt. The list leaves out further states, from +1.8 up.", "This order strains the crystal by up to 0.4% and shifts atoms by up to 0.01 Å, which is averaged out in the structure above.", "Band gap (r²SCAN): 2.26 eV, indirect. The least direct gap is 2.35 eV. That is in the zone of the magnetic cell, which is twice as large as the crystal's primitive cell and folds its bands."], "on_the_method": {"caveats": ["The order that is lowest in the list has no final run to set against this one, so the pattern of the opposed spins is in doubt."]}}, "run_times": {"this_calculation": ["r²SCAN single point, 9 runs: from 7 s (14 atoms, 4×4×4 k-mesh, light settings) to 58 s (28 atoms, 32 k-points, spin-polarised, light settings) on 4 vCPUs (Intel Xeon), summing to 4.6 min.", "r²SCAN single point (28 atoms, 108 k-points, spin-polarised): 24 s on 16 vCPUs (AMD EPYC).", "r²SCAN relaxation (14 atoms, 4×4×4 k-mesh, spin-polarised, 5 steps): 55 s on 4 vCPUs (Intel Xeon).", "r²SCAN relaxation, 2 runs (spin-polarised): 21 s (14 atoms, 4×4×4 k-mesh, 4 steps) and 47 s (28 atoms, 36 k-points, 5 steps) on 16 vCPUs (AMD EPYC).", "r²SCAN single point with band energies, 3 runs (28 atoms, 108 k-points, spin-polarised): from 32 s (bands at 12 k-points) to 57 s (bands at 64 k-points) on 16 vCPUs (AMD EPYC), summing to 2.2 min.", "Together these used 82 vCPU-minutes."]}}